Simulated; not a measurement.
{"formula": "MnPa2Se6", "space_group": "P2_1/c", "property": "magnetic ground state among collinear orders", "method": {"name": "r²SCAN", "program": "dft", "known_error": "On compounds of Ce, Yb and the actinides in our tests, it told rightly whether a magnet has a net moment or is an antiferromagnet in 29 of 41, and gave moments to 30 of 43 that have no magnetic order. Its competing phases and elements may have used any of our builds. Put on one zero, their energies agreed within 0.13 meV per atom in nine of ten, but about one magnetic run in fifty ended in another state."}, "notes": ["The moments are spins alone, and a site's is that within a sphere whose radius is about 0.4 of its atom's shortest bond.", "The values with spin–orbit coupling rest on a further run, with no atom moved and the spins started along c. All the others leave it out.", "Few compounds of Pa have been made, so a missing competing phase is likelier than usual.", "A partly filled 5f shell has several states in r²SCAN, and a calculation can end in one that is up to 0.1 eV per atom above the lowest, with another gap and another ranking of the magnetic orders.", "The moments on protactinium are the spins alone, without the orbital moment, which opposes the spin and is usually as large or larger. The real moments on protactinium, and their order, may be quite different, or they may vanish.", "r²SCAN puts the filled 5f levels of protactinium too high and the empty ones too low, so the real gap may be much wider than r²SCAN's.", "With spin–orbit coupling a gap in r²SCAN is usually too narrow, so it needn't be nearer the real one than the gap without."], "caution": "Some of these results are doubtful; see the notes after them.", "structure": {"cell": {"a": 6.429, "b": 7.25, "c": 11.313, "beta": 125.27}, "sites": [["Mn", "2a", 0, 0, 0], ["Pa", "4e", 0.2008, 0.1274, 0.7533], ["Se", "4e", 0.0994, 0.1731, 0.4355], ["Se", "4e", 0.2744, 0.6744, 0.4368], ["Se", "4e", 0.4128, 0.0445, 0.2554]], "relaxed_in": "r²SCAN", "starting_structure": "a calculated one from the Alexandria database"}, "values": {"magnetic_order": "ferromagnetic", "kind_of_order_is_decided_in_this_method": true, "net_moment_μB_per_formula_unit": 5.0, "magnetisation_T": 0.27, "site_moments_μB": {"Mn": 4.07, "Pa": 0.31}, "with_spin_orbit": {"sizes_of_spin_moments_μB": {"Mn": 4.06, "Pa": 0.26}, "net_spin_moment_μB_per_formula_unit": 4.91}, "without_it_on_the_same_k_points": {"sizes_of_spin_moments_μB": {"Mn": 4.07, "Pa": 0.31}, "net_spin_moment_μB_per_formula_unit": 5.0}, "list_of_orders": [{"order": "parallel spins", "energy_meV_per_magnetic_atom": 0}, {"order": "spins opposed in half of the Mn–Mn pairs at 6.43 Å, half at 6.67 Å and none at 7.25 Å", "energy_meV_per_magnetic_atom": 8.0}, {"order": "spins opposed in none of the Mn–Mn pairs at 6.43 Å, half at 6.67 Å and none at 7.25 Å", "energy_meV_per_magnetic_atom": 14.7}, {"order": "spins opposed in all of the Mn–Mn pairs at 6.43 Å, all at 6.67 Å and none at 7.25 Å", "energy_meV_per_magnetic_atom": 15.7}]}, "ground_state": {"method": "r²SCAN", "program": "dft", "energy_above_hull_meV_per_atom": 7}, "notes_on_the_results": {"notes": ["By their coarse meshes of k-points, the list's energies can be several meV off.", "The pairs that Se bridges at over 140° are Pa–Se–Pa at 5.32 to 5.93 Å (146 to 149°).", "This is the lowest state found from nine collinear starts. The list's distances and energies, per Mn, are from rougher runs with fewer k-points, on the structure relaxed from parallel spins. With the full k-points, and relaxed only where that promised a gain, the best other state of short period (spins opposed in all of the pairs at 6.43 Å, all at 6.67 Å and none at 7.25 Å) lies 15.5 meV per Mn higher. An order that turns over less often, as with two layers up and two down, or unevenly, as with one spin in four, lies closer to parallel spins, at +8.4 meV per Mn with the full k-points, but isn't counted as the best other state. At least one more order whose period is longer than the shortest in its direction lies closer too, and isn't counted either. The list leaves out further states, from +16.3 up."]}}